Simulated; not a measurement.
{"series": "recombinative desorption, as the cover of the other sites changes (reaction: H* + H* → H₂(g); crystal: Si; face: (001)-2×1 with rebonded SB steps; at two neighbouring rebonded atoms at a step's foot (Si–H and Ge–H))", "what_changes": "the cover of the other sites", "about": "These values are gathered from the members' own records, and the series may have further members that aren't given here. A pair of members is compared in the methods that have both. The methods disagree on it if two put it in opposite orders, each by more than any stated margin, and it's otherwise too close to tell if one is within that margin. Signs are counted likewise. A percentage is null where the mean size is within the margin. Agreement between methods doesn't show that they're right.", "quantities": [{"quantity": "the barrier from the lowest earlier minimum on the surface to the saddle, in eV", "methods_and_checks": ["Plane-wave PAW DFT on slabs in the DFT code, with no zero-point terms. A learned potential proposed the structures, r²SCAN+rVV10 converged them, and any other method is a single point on those. This sort of step missed our check against measurements. Against 6 measured barriers to the desorption of H₂ from Si, Ge and diamond, and of HCl and HBr from Ge, with zero-point terms added and the lowest of our mechanisms for each, r²SCAN+rVV10 was off by 0.33 eV on average (15% of their mean size), and too high in 4. On the same structures the error was 0.34 eV (15%) in HSE06-D3(BJ), 0.43 eV (19%) in rev-vdW-DF2, 0.49 eV (21%) in RPBE. Of 8 differences over 0.3 eV between those cases, r²SCAN+rVV10 had the right sign in 8, and was off by 0.63 eV (39%) on average. Most of the references rest on desorption peaks with an assumed prefactor, and are uncertain by about 15%. The largest misses, on diamond, are each for one mechanism. RPBE has no dispersion term, so can put a state that dispersion binds, as it does a large adsorbed molecule, far too high. The methods' agreement is therefore also counted without it."], "members": [{"member": "Cl", "r²SCAN+rVV10": 2.0, "HSE06-D3(BJ)": 2.0, "rev-vdW-DF2": 1.69, "RPBE": 1.74}, {"member": "H", "r²SCAN+rVV10": 2.0, "HSE06-D3(BJ)": 1.99, "rev-vdW-DF2": 1.69, "RPBE": 1.74}, {"member": "none", "note": "Its own record lists a doubt.", "r²SCAN+rVV10": 1.85, "HSE06-D3(BJ)": 1.83, "rev-vdW-DF2": 1.58, "RPBE": 1.62}], "agreement": {"margin": 0.03, "all methods but RPBE": {"on_each_member's_sign": {"agree": 3, "disagree": 0}, "on_each_pair's_order": {"agree": 2, "disagree": 0, "too_close_to_tell": 1}}, "all methods": {"on_each_member's_sign": {"agree": 3, "disagree": 0}, "on_each_pair's_order": {"agree": 2, "disagree": 0, "too_close_to_tell": 1}}, "HSE06-D3(BJ) against r²SCAN+rVV10": {"on_each_member's_sign": {"agree": 3, "disagree": 0}, "on_each_pair's_order": {"agree": 2, "disagree": 0, "too_close_to_tell": 1}, "mean_difference": -0.01, "mean_absolute_difference_as_percent_of_the_mean_size": 0.5, "mean_absolute_difference_in_changes_between_members_as_percent_of_their_mean_size": 13.3}, "rev-vdW-DF2 against r²SCAN+rVV10": {"on_each_member's_sign": {"agree": 3, "disagree": 0}, "on_each_pair's_order": {"agree": 2, "disagree": 0, "too_close_to_tell": 1}, "mean_difference": -0.297, "mean_absolute_difference_as_percent_of_the_mean_size": 15.2, "mean_absolute_difference_in_changes_between_members_as_percent_of_their_mean_size": 26.7}, "RPBE against r²SCAN+rVV10": {"on_each_member's_sign": {"agree": 3, "disagree": 0}, "on_each_pair's_order": {"agree": 2, "disagree": 0, "too_close_to_tell": 1}, "mean_difference": -0.25, "mean_absolute_difference_as_percent_of_the_mean_size": 12.8, "mean_absolute_difference_in_changes_between_members_as_percent_of_their_mean_size": 20.0}}}, {"quantity": "the largest rise on the whole way from the reactants to the products, any desorption included, in eV", "methods_and_checks": ["Plane-wave PAW DFT on slabs in the DFT code, with no zero-point terms. A learned potential proposed the structures, r²SCAN+rVV10 converged them, and any other method is a single point on those. This sort of step missed our check against measurements. Against 6 measured barriers to the desorption of H₂ from Si, Ge and diamond, and of HCl and HBr from Ge, with zero-point terms added and the lowest of our mechanisms for each, r²SCAN+rVV10 was off by 0.33 eV on average (15% of their mean size), and too high in 4. On the same structures the error was 0.34 eV (15%) in HSE06-D3(BJ), 0.43 eV (19%) in rev-vdW-DF2, 0.49 eV (21%) in RPBE. Of 8 differences over 0.3 eV between those cases, r²SCAN+rVV10 had the right sign in 8, and was off by 0.63 eV (39%) on average. Most of the references rest on desorption peaks with an assumed prefactor, and are uncertain by about 15%. The largest misses, on diamond, are each for one mechanism. RPBE has no dispersion term, so can put a state that dispersion binds, as it does a large adsorbed molecule, far too high. The methods' agreement is therefore also counted without it."], "members": [{"member": "Cl", "r²SCAN+rVV10": 2.02, "HSE06-D3(BJ)": 2.05, "rev-vdW-DF2": 1.89, "RPBE": 1.74}, {"member": "H", "r²SCAN+rVV10": 2.01, "HSE06-D3(BJ)": 2.04, "rev-vdW-DF2": 1.87, "RPBE": 1.74}, {"member": "none", "note": "Its own record lists a doubt.", "r²SCAN+rVV10": 1.85, "HSE06-D3(BJ)": 1.83, "rev-vdW-DF2": 1.58, "RPBE": 1.62}], "agreement": {"margin": 0.03, "all methods but RPBE": {"on_each_member's_sign": {"agree": 3, "disagree": 0}, "on_each_pair's_order": {"agree": 2, "disagree": 0, "too_close_to_tell": 1}}, "all methods": {"on_each_member's_sign": {"agree": 3, "disagree": 0}, "on_each_pair's_order": {"agree": 2, "disagree": 0, "too_close_to_tell": 1}}, "HSE06-D3(BJ) against r²SCAN+rVV10": {"on_each_member's_sign": {"agree": 3, "disagree": 0}, "on_each_pair's_order": {"agree": 2, "disagree": 0, "too_close_to_tell": 1}, "mean_difference": 0.0133, "mean_absolute_difference_as_percent_of_the_mean_size": 1.4, "mean_absolute_difference_in_changes_between_members_as_percent_of_their_mean_size": 29.4}, "rev-vdW-DF2 against r²SCAN+rVV10": {"on_each_member's_sign": {"agree": 3, "disagree": 0}, "on_each_pair's_order": {"agree": 2, "disagree": 0, "too_close_to_tell": 1}, "mean_difference": -0.18, "mean_absolute_difference_as_percent_of_the_mean_size": 9.2, "mean_absolute_difference_in_changes_between_members_as_percent_of_their_mean_size": 82.4}, "RPBE against r²SCAN+rVV10": {"on_each_member's_sign": {"agree": 3, "disagree": 0}, "on_each_pair's_order": {"agree": 2, "disagree": 0, "too_close_to_tell": 1}, "mean_difference": -0.26, "mean_absolute_difference_as_percent_of_the_mean_size": 13.3, "mean_absolute_difference_in_changes_between_members_as_percent_of_their_mean_size": 29.4}}}, {"quantity": "the reaction energy, in eV", "methods_and_checks": ["Plane-wave PAW DFT on slabs in the DFT code, with no zero-point terms. A learned potential proposed the structures, r²SCAN+rVV10 converged them, and any other method is a single point on those. This sort of step missed our check against measurements. Against 6 measured barriers to the desorption of H₂ from Si, Ge and diamond, and of HCl and HBr from Ge, with zero-point terms added and the lowest of our mechanisms for each, r²SCAN+rVV10 was off by 0.33 eV on average (15% of their mean size), and too high in 4. On the same structures the error was 0.34 eV (15%) in HSE06-D3(BJ), 0.43 eV (19%) in rev-vdW-DF2, 0.49 eV (21%) in RPBE. Of 8 differences over 0.3 eV between those cases, r²SCAN+rVV10 had the right sign in 8, and was off by 0.63 eV (39%) on average. Most of the references rest on desorption peaks with an assumed prefactor, and are uncertain by about 15%. The largest misses, on diamond, are each for one mechanism. RPBE has no dispersion term, so can put a state that dispersion binds, as it does a large adsorbed molecule, far too high. The methods' agreement is therefore also counted without it."], "members": [{"member": "Cl", "r²SCAN+rVV10": 2.02, "HSE06-D3(BJ)": 2.05, "rev-vdW-DF2": 1.89, "RPBE": 1.73}, {"member": "H", "r²SCAN+rVV10": 2.01, "HSE06-D3(BJ)": 2.04, "rev-vdW-DF2": 1.87, "RPBE": 1.72}, {"member": "none", "note": "Its own record lists a doubt.", "r²SCAN+rVV10": 1.78, "HSE06-D3(BJ)": 1.76, "rev-vdW-DF2": 1.43, "RPBE": 1.29}], "agreement": {"margin": 0.03, "all methods but RPBE": {"on_each_member's_sign": {"agree": 3, "disagree": 0}, "on_each_pair's_order": {"agree": 2, "disagree": 0, "too_close_to_tell": 1}}, "all methods": {"on_each_member's_sign": {"agree": 3, "disagree": 0}, "on_each_pair's_order": {"agree": 2, "disagree": 0, "too_close_to_tell": 1}}, "HSE06-D3(BJ) against r²SCAN+rVV10": {"on_each_member's_sign": {"agree": 3, "disagree": 0}, "on_each_pair's_order": {"agree": 2, "disagree": 0, "too_close_to_tell": 1}, "mean_difference": 0.0133, "mean_absolute_difference_as_percent_of_the_mean_size": 1.4, "mean_absolute_difference_in_changes_between_members_as_percent_of_their_mean_size": 20.8}, "rev-vdW-DF2 against r²SCAN+rVV10": {"on_each_member's_sign": {"agree": 3, "disagree": 0}, "on_each_pair's_order": {"agree": 2, "disagree": 0, "too_close_to_tell": 1}, "mean_difference": -0.207, "mean_absolute_difference_as_percent_of_the_mean_size": 10.7, "mean_absolute_difference_in_changes_between_members_as_percent_of_their_mean_size": 91.7}, "RPBE against r²SCAN+rVV10": {"on_each_member's_sign": {"agree": 3, "disagree": 0}, "on_each_pair's_order": {"agree": 2, "disagree": 0, "too_close_to_tell": 1}, "mean_difference": -0.357, "mean_absolute_difference_as_percent_of_the_mean_size": 18.4, "mean_absolute_difference_in_changes_between_members_as_percent_of_their_mean_size": 83.3}}}]}